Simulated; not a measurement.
{"material": "Ni(001) on HfO₂(210) (polar orthorhombic hafnia structure)", "family": "metal films on oxides and halides", "design": {"metal": "Ni(001)", "substrate": "o-HfO2(210)"}, "interface": "Ni(001) on HfO₂(210) (polar orthorhombic hafnia structure)", "metal_structure": "fcc", "model": "A clean film on a clean face, at 0 K. It is strained to a common cell with at least six of its atoms to a layer, and never to a smaller one or a multiple of that, even where the two lattices match, so it usually meets the face at many different sites. The work of adhesion is the work to part them, or twice the metal's surface energy if that is less. The contact angle follows from it by the Young–Dupré equation.", "method": "r²SCAN+rVV10 with PAW at 450 eV, in the DFT code. The learned potential PET-MAD searched for the face's reconstruction and the film's placing, and DFT relaxed the lowest that it found, with the ceramic's lower half held and the film's outer layers rigid. There is no dipole correction. Each material's crystal and surface energy, and an insulator's band edges, were calculated once beforehand, and aren't among this design's timed runs.", "check_against_measurements": {"summary": "The work of adhesion was compared with published wetting, mostly read at second hand (Harding 1970, Ogino 1973, Li 1992, Gladkikh 2015, and others). Nearly all is of liquid drops, whose works were divided by 0.78, the median ratio of the liquids' measured tensions to the calculated surface energies. On 46 pairs, changes were 0.73 J/m² off, against 0.84 for predicting none, but changes of substrate alone were no better than predicting none, and Fe, Co and Ni on silica came out about 1 J/m² too low. So the least change is supported only for a change of metal. A single contact angle, fitted to all pairs, does better, at 0.60. Pairs that reacted in the laboratory were left out, though some are allowed here, such as Ti on MgO. The angle was not scored, and the height and the barrier are unchecked. Three pairs that were found later, on Y₂O₃ and BaTiO₃, were missed by 0.4 to 0.6 J/m², and leave those figures nearly as they are. Only 16 of the listed crystals were compared, so the rest are unchecked, as are films of Sb, Bi and compounds.", "properties": {"work of adhesion": {"bar": "missed, with an error in a change of 0.73 J/m² where at most 0.45 was allowed, and 73% of signs right where 80% were needed", "least_change_taken_as_resolved": "0.8 J/m²"}}, "failed": {"a work of adhesion's change between two substrates": "an error in a change of 0.68 J/m², against a bar of 0.45 and 0.60 for predicting no change"}}, "known_limit": "The work to part is the strained film's, while the metal's surface energy is the unstrained one. The contact angle, the cap on the work of adhesion and any interface energy therefore mix the two, and may be biased where the strain changes the film's area by over 5%, as it does in this cell. The size of that bias wasn't calculated.", "warnings": ["The pair was screened for reactions by a potential with no spin, which can miss this metal's."], "work_of_adhesion_J_per_m2": 1.67, "work_to_part_J_per_m2": 1.67, "work_to_part_before_sides_relax_J_per_m2": 2.23, "work_to_part_by_PET_MAD_J_per_m2": 1.21, "given_back_as_sides_relax_J_per_m2": {"film": 0.16, "ceramic": 0.4}, "contact_angle_degrees": 115, "metal_surface_energy_J_per_m2": 2.91, "ceramic_surface_energy_mean_of_both_faces_J_per_m2": 1.91, "first_layer_above_highest_ceramic_atom_angstrom": 1.58, "first_layer_to_nearest_ceramic_atom": {"Ni–O": {"least_angstrom": 1.88, "mean_angstrom": 2.43, "film_atoms": 18, "film_atoms_near_the_least": 8, "near_means_within_angstrom": 0.35}, "Ni–Hf": {"least_angstrom": 2.55, "mean_angstrom": 2.91, "film_atoms": 18, "film_atoms_near_the_least": 8, "near_means_within_angstrom": 0.35}}, "in_the_top_angstrom_of_a_cell_of_the_bare_face": "4 O and 2 Hf", "area_angstrom2": 114.2, "film_principal_strains": [0.0291, 0.026], "angle_as_laid_between_film_shortest_in_plane_bond_and_face_shortest_repeat_degrees": 0.0, "k_mesh": [5, 1, 1], "electron_barrier_with_HSE06_edges_eV": 2.66, "ceramic_HSE06_gap_on_its_mesh_eV": 6.14, "barrier_range_over_the_middle_atoms_eV": 0.73, "barrier_definition": "The bulk's HSE06 conduction edge, lined up on the electrostatic potential at the slab's middle atoms, less the slab's r²SCAN+rVV10 Fermi level. The range is the span of those atoms' line-ups. That span is between single sites of a thin, relaxed slab, and isn't the mean's error. In 173 test designs the innermost atoms alone moved the mean by at most about 0.25 eV.", "bulk_HSE06_and_r2SCAN_edges_seconds_on_16_CPUs": 103, "crystals": ["HfO₂ is indexed in Pca21, with a = 5.230 Å, b = 5.018 Å, c = 5.045 Å, as DFT relaxed it. It started from the Materials Project's entry mp-685097, which PET-MAD relaxed first."], "structure_relaxed_by_PET_MAD": {"cell_angstrom": [[0.0, 5.045, 0.0], [-22.634, 0.0, 0.0], [0.0, 0.0, 26.426]], "elements": ["O", "O", "Hf", "Hf", "Hf", "Hf", "O", "O", "O", "O", "O", "O", "O", "O", "O", "O", "O", "O", "Hf", "Hf", "Hf", "Hf", "O", "O", "O", "O", "Hf", "Hf", "Hf", "Hf", "O", "O", "O", "O", "O", "O", "O", "O", "O", "O", "O", "O", "Hf", "Hf", "Hf", "Hf", "O", "O", "O", "O", "Hf", "Hf", "Hf", "Hf", "O", "O", "O", "O", "O", "O", "O", "O", "O", "O", "O", "O", "Hf", "Hf", "Hf", "Hf", "O", "O", "O", "O", "Hf", "Hf", "Hf", "Hf", "O", "O", "O", "O", "O", "O", "O", "O", "O", "O", "O", "O", "Hf", "Hf", "Hf", "Hf", "O", "O", "Ni", "Ni", "Ni", "Ni", "Ni", "Ni", "Ni", "Ni", "Ni", "Ni", "Ni", "Ni", "Ni", "Ni", "Ni", "Ni", "Ni", "Ni", "Ni", "Ni", "Ni", "Ni", "Ni", "Ni", "Ni", "Ni", "Ni", "Ni", "Ni", "Ni", "Ni", "Ni", "Ni", "Ni", "Ni", "Ni", "Ni", "Ni", "Ni", "Ni", "Ni", "Ni", "Ni", "Ni", "Ni", "Ni", "Ni", "Ni", "Ni", "Ni", "Ni", "Ni", "Ni", "Ni", "Ni", "Ni", "Ni", "Ni", "Ni", "Ni", "Ni", "Ni", "Ni", "Ni", "Ni", "Ni", "Ni", "Ni", "Ni", "Ni", "Ni", "Ni"], "positions_angstrom": [[-1.118, 0.884, 5.508], [-12.435, 0.884, 5.508], [-11.105, 2.067, 6.302], [-22.422, 2.067, 6.302], [-5.376, 0.134, 6.146], [-16.693, 0.134, 6.146], [-6.917, 1.157, 5.5], [-18.234, 1.157, 5.5], [-3.79, 1.349, 6.277], [-15.107, 1.349, 6.277], [-3.675, 3.916, 6.505], [-14.992, 3.916, 6.505], [-9.489, 0.938, 6.467], [-20.806, 0.938, 6.467], [-9.478, 3.449, 6.583], [-20.796, 3.449, 6.583], [-6.132, 3.438, 6.861], [-17.449, 3.438, 6.861], [-7.842, 2.287, 6.874], [-19.159, 2.287, 6.874], [-2.191, 0.112, 7.008], [-13.508, 0.112, 7.008], [-0.951, 3.43, 7.223], [-12.268, 3.43, 7.223], [-5.636, 0.897, 7.959], [-16.953, 0.897, 7.959], [-4.301, 2.605, 7.928], [-15.618, 2.605, 7.928], [-9.731, 4.888, 8.193], [-21.048, 4.888, 8.193], [-0.27, 0.979, 8.012], [-11.587, 0.979, 8.012], [-8.145, 1.214, 8.583], [-19.462, 1.214, 8.583], [-8.065, 3.75, 8.79], [-19.382, 3.75, 8.79], [-2.804, 1.268, 8.686], [-14.121, 1.268, 8.686], [-2.764, 3.77, 8.994], [-14.081, 3.77, 8.994], [-10.512, 3.242, 9.258], [-21.829, 3.242, 9.258], [-1.077, 2.526, 9.221], [-12.394, 2.526, 9.221], [-6.578, 0.004, 9.523], [-17.895, 0.004, 9.523], [-5.469, 3.215, 9.529], [-16.786, 3.215, 9.529], [-9.995, 0.72, 10.259], [-21.277, 0.694, 10.236], [-8.842, 2.482, 10.294], [-20.153, 2.47, 10.282], [-2.964, 0.042, 10.558], [-14.273, 0.025, 10.559], [-4.857, 0.75, 10.547], [-16.166, 0.732, 10.586], [-1.292, 1.254, 10.814], [-12.616, 1.278, 10.851], [-1.23, 3.797, 11.144], [-12.534, 3.794, 11.118], [-7.321, 1.226, 11.042], [-18.596, 1.235, 11.065], [-7.264, 3.741, 11.232], [-18.561, 3.753, 11.237], [-3.752, 3.516, 11.804], [-15.028, 3.449, 11.795], [-5.585, 2.458, 11.565], [-16.903, 2.457, 11.569], [-11.035, 0.028, 11.871], [-22.309, -0.008, 11.856], [-9.8, 3.369, 11.916], [-21.154, 3.268, 11.841], [-3.091, 0.928, 12.586], [-14.332, 0.791, 12.586], [-1.852, 2.568, 12.703], [-13.223, 2.546, 12.702], [-7.476, 4.928, 12.873], [-18.736, 4.922, 12.898], [-9.272, 0.865, 12.928], [-20.56, 0.759, 12.891], [-5.868, 1.056, 13.167], [-17.121, 1.065, 13.31], [-5.88, 3.585, 13.304], [-17.145, 3.571, 13.307], [-0.374, 1.334, 13.22], [-11.72, 1.318, 13.315], [-0.176, 3.833, 13.718], [-11.744, 3.802, 13.667], [-8.395, 3.721, 14.369], [-19.61, 3.513, 14.086], [-10.085, 2.526, 13.797], [-21.294, 2.455, 13.762], [-4.298, 4.751, 13.642], [-15.576, 4.711, 13.671], [-2.859, 3.376, 14.252], [-14.426, 2.996, 14.341], [-39.795, 3.88, 15.902], [-37.237, 4.012, 15.924], [-34.637, 3.932, 15.646], [-32.207, 3.969, 15.933], [-29.716, 3.87, 15.806], [-27.262, 3.911, 16.084], [-24.823, 3.926, 15.891], [-22.415, 4.002, 15.681], [-42.307, 3.925, 15.87], [-39.814, 6.361, 15.721], [-37.249, 6.525, 15.743], [-34.687, 6.408, 15.802], [-32.241, 6.426, 16.086], [-29.756, 6.384, 15.946], [-27.233, 6.364, 15.992], [-24.731, 6.411, 15.961], [-22.212, 6.448, 16.016], [-42.351, 6.402, 15.967], [-41.034, 5.152, 17.524], [-38.519, 5.21, 17.473], [-36.0, 5.209, 17.484], [-33.554, 5.13, 17.532], [-30.964, 5.153, 17.587], [-28.529, 5.144, 17.561], [-25.968, 5.172, 17.596], [-23.491, 5.135, 17.536], [-20.966, 5.126, 17.517], [-41.044, 2.61, 17.515], [-38.544, 2.627, 17.505], [-35.975, 2.66, 17.496], [-33.545, 2.67, 17.52], [-30.978, 2.655, 17.574], [-28.526, 2.622, 17.551], [-25.971, 2.618, 17.581], [-23.468, 2.676, 17.534], [-20.967, 2.682, 17.513], [-39.804, 3.903, 19.193], [-37.29, 3.903, 19.193], [-34.775, 3.903, 19.193], [-32.26, 3.903, 19.193], [-29.745, 3.903, 19.193], [-27.23, 3.903, 19.193], [-24.715, 3.903, 19.193], [-22.2, 3.903, 19.193], [-42.319, 3.903, 19.193], [-39.804, 6.426, 19.193], [-37.29, 6.426, 19.193], [-34.775, 6.426, 19.193], [-32.26, 6.426, 19.193], [-29.745, 6.426, 19.193], [-27.23, 6.426, 19.193], [-24.715, 6.426, 19.193], [-22.2, 6.426, 19.193], [-42.319, 6.426, 19.193], [-41.062, 5.164, 20.926], [-38.547, 5.164, 20.926], [-36.032, 5.164, 20.926], [-33.517, 5.164, 20.926], [-31.002, 5.164, 20.926], [-28.487, 5.164, 20.926], [-25.972, 5.164, 20.926], [-23.458, 5.164, 20.926], [-20.943, 5.164, 20.926], [-41.062, 2.642, 20.926], [-38.547, 2.642, 20.926], [-36.032, 2.642, 20.926], [-33.517, 2.642, 20.926], [-31.002, 2.642, 20.926], [-28.487, 2.642, 20.926], [-25.972, 2.642, 20.926], [-23.458, 2.642, 20.926], [-20.943, 2.642, 20.926]]}, "structure_relaxed_by_DFT": {"cell_angstrom": [[0.0, 5.045, 0.0], [-22.634, 0.0, 0.0], [0.0, 0.0, 26.426]], "elements": ["O", "O", "Hf", "Hf", "Hf", "Hf", "O", "O", "O", "O", "O", "O", "O", "O", "O", "O", "O", "O", "Hf", "Hf", "Hf", "Hf", "O", "O", "O", "O", "Hf", "Hf", "Hf", "Hf", "O", "O", "O", "O", "O", "O", "O", "O", "O", "O", "O", "O", "Hf", "Hf", "Hf", "Hf", "O", "O", "O", "O", "Hf", "Hf", "Hf", "Hf", "O", "O", "O", "O", "O", "O", "O", "O", "O", "O", "O", "O", "Hf", "Hf", "Hf", "Hf", "O", "O", "O", "O", "Hf", "Hf", "Hf", "Hf", "O", "O", "O", "O", "O", "O", "O", "O", "O", "O", "O", "O", "Hf", "Hf", "Hf", "Hf", "O", "O", "Ni", "Ni", "Ni", "Ni", "Ni", "Ni", "Ni", "Ni", "Ni", "Ni", "Ni", "Ni", "Ni", "Ni", "Ni", "Ni", "Ni", "Ni", "Ni", "Ni", "Ni", "Ni", "Ni", "Ni", "Ni", "Ni", "Ni", "Ni", "Ni", "Ni", "Ni", "Ni", "Ni", "Ni", "Ni", "Ni", "Ni", "Ni", "Ni", "Ni", "Ni", "Ni", "Ni", "Ni", "Ni", "Ni", "Ni", "Ni", "Ni", "Ni", "Ni", "Ni", "Ni", "Ni", "Ni", "Ni", "Ni", "Ni", "Ni", "Ni", "Ni", "Ni", "Ni", "Ni", "Ni", "Ni", "Ni", "Ni", "Ni", "Ni", "Ni", "Ni"], "positions_angstrom": [[-1.118, 0.884, 5.508], [-12.435, 0.884, 5.508], [-11.105, 2.067, 6.302], [-22.422, 2.067, 6.302], [-5.376, 0.134, 6.146], [-16.693, 0.134, 6.146], [-6.917, 1.157, 5.5], [-18.234, 1.157, 5.5], [-3.79, 1.349, 6.277], [-15.107, 1.349, 6.277], [-3.675, 3.916, 6.505], [-14.992, 3.916, 6.505], [-9.489, 0.938, 6.467], [-20.806, 0.938, 6.467], [-9.478, 3.449, 6.583], [-20.796, 3.449, 6.583], [-6.132, 3.438, 6.861], [-17.449, 3.438, 6.861], [-7.842, 2.287, 6.874], [-19.159, 2.287, 6.874], [-2.191, 0.112, 7.008], [-13.508, 0.112, 7.008], [-0.951, 3.43, 7.223], [-12.268, 3.43, 7.223], [-5.636, 0.897, 7.959], [-16.953, 0.897, 7.959], [-4.301, 2.605, 7.928], [-15.618, 2.605, 7.928], [-9.731, 4.888, 8.193], [-21.048, 4.888, 8.193], [-0.27, 0.979, 8.012], [-11.587, 0.979, 8.012], [-8.145, 1.214, 8.583], [-19.462, 1.214, 8.583], [-8.065, 3.75, 8.79], [-19.382, 3.75, 8.79], [-2.804, 1.268, 8.686], [-14.121, 1.268, 8.686], [-2.764, 3.77, 8.994], [-14.081, 3.77, 8.994], [-10.512, 3.242, 9.258], [-21.829, 3.242, 9.258], [-1.077, 2.526, 9.221], [-12.394, 2.526, 9.221], [-6.578, 0.004, 9.523], [-17.895, 0.004, 9.523], [-5.469, 3.215, 9.529], [-16.786, 3.215, 9.529], [-9.99, 0.706, 10.235], [-21.269, 0.685, 10.216], [-8.844, 2.479, 10.296], [-20.145, 2.462, 10.285], [-2.96, 0.041, 10.563], [-14.269, 0.035, 10.555], [-4.858, 0.738, 10.538], [-16.164, 0.738, 10.573], [-1.282, 1.246, 10.796], [-12.595, 1.28, 10.842], [-1.225, 3.789, 11.114], [-12.534, 3.801, 11.087], [-7.316, 1.233, 11.031], [-18.594, 1.24, 11.057], [-7.267, 3.751, 11.227], [-18.539, 3.763, 11.259], [-3.74, 3.488, 11.772], [-15.035, 3.454, 11.766], [-5.582, 2.464, 11.565], [-16.898, 2.461, 11.593], [-11.034, 0.028, 11.878], [-22.305, -0.028, 11.844], [-9.818, 3.358, 11.879], [-21.165, 3.244, 11.811], [-3.072, 0.9, 12.565], [-14.313, 0.8, 12.555], [-1.84, 2.565, 12.682], [-13.211, 2.56, 12.681], [-7.471, 4.939, 12.869], [-18.73, 4.922, 12.927], [-9.281, 0.872, 12.863], [-20.557, 0.741, 12.848], [-5.837, 1.056, 13.139], [-17.078, 1.068, 13.246], [-5.877, 3.589, 13.292], [-17.124, 3.57, 13.381], [-0.379, 1.307, 13.195], [-11.741, 1.311, 13.35], [-0.185, 3.809, 13.667], [-11.712, 3.806, 13.608], [-8.415, 3.727, 14.282], [-19.616, 3.466, 14.008], [-10.066, 2.516, 13.78], [-21.307, 2.426, 13.742], [-4.285, 4.744, 13.632], [-15.538, 4.726, 13.657], [-2.86, 3.34, 14.221], [-14.372, 3.038, 14.284], [-39.79, 3.876, 15.789], [-37.233, 4.021, 15.924], [-34.61, 3.905, 15.625], [-32.196, 3.962, 15.927], [-29.677, 3.875, 15.738], [-27.24, 3.924, 16.076], [-24.795, 3.965, 15.867], [-22.355, 3.979, 15.694], [-42.308, 3.942, 15.825], [-39.8, 6.312, 15.67], [-37.26, 6.498, 15.771], [-34.634, 6.391, 15.722], [-32.211, 6.437, 16.077], [-29.727, 6.377, 15.909], [-27.218, 6.368, 15.972], [-24.722, 6.419, 15.932], [-22.192, 6.46, 16.012], [-42.336, 6.41, 15.957], [-41.013, 5.147, 17.504], [-38.538, 5.208, 17.47], [-35.969, 5.219, 17.477], [-33.534, 5.143, 17.526], [-30.93, 5.16, 17.559], [-28.515, 5.161, 17.55], [-25.95, 5.198, 17.583], [-23.47, 5.158, 17.535], [-20.938, 5.142, 17.511], [-41.028, 2.628, 17.491], [-38.549, 2.646, 17.488], [-35.953, 2.666, 17.48], [-33.53, 2.665, 17.508], [-30.939, 2.664, 17.546], [-28.511, 2.632, 17.54], [-25.944, 2.638, 17.563], [-23.458, 2.693, 17.517], [-20.951, 2.699, 17.498], [-39.785, 3.916, 19.219], [-37.27, 3.916, 19.219], [-34.755, 3.916, 19.219], [-32.24, 3.916, 19.219], [-29.725, 3.916, 19.219], [-27.21, 3.916, 19.219], [-24.696, 3.916, 19.219], [-22.181, 3.916, 19.219], [-42.3, 3.916, 19.219], [-39.785, 6.438, 19.219], [-37.27, 6.438, 19.219], [-34.755, 6.438, 19.219], [-32.24, 6.438, 19.219], [-29.725, 6.438, 19.219], [-27.21, 6.438, 19.219], [-24.696, 6.438, 19.219], [-22.181, 6.438, 19.219], [-42.3, 6.438, 19.219], [-41.042, 5.177, 20.952], [-38.528, 5.177, 20.952], [-36.013, 5.177, 20.952], [-33.498, 5.177, 20.952], [-30.983, 5.177, 20.952], [-28.468, 5.177, 20.952], [-25.953, 5.177, 20.952], [-23.438, 5.177, 20.952], [-20.923, 5.177, 20.952], [-41.042, 2.655, 20.952], [-38.528, 2.655, 20.952], [-36.013, 2.655, 20.952], [-33.498, 2.655, 20.952], [-30.983, 2.655, 20.952], [-28.468, 2.655, 20.952], [-25.953, 2.655, 20.952], [-23.438, 2.655, 20.952], [-20.923, 2.655, 20.952]]}, "run_times": ["search of a film's placings with PET-MAD (168 atoms): 169 s on 16 vCPUs (Intel Xeon).", "r²SCAN+rVV10 relaxation of a slab (168 atoms): 1,577 s on 60 vCPUs (Intel Xeon).", "r²SCAN+rVV10 relaxation of a slab, 4 runs (72 to 96 atoms): 86 to 3,437 s each on 16 vCPUs (AMD EPYC, Intel Xeon).", "r²SCAN+rVV10 levels of a slab (168 atoms): 386 s on 60 vCPUs (AMD EPYC)."]}